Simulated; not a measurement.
{"formula": "Sc6Cu5Al", "space_group": "Cmmm", "property": "plasma frequency and Fermi velocity", "method": {"name": "r²SCAN", "program": "The DFT code and BoltzTraP2 26.3.1", "known_error": "In our tests on 28 metals, its plasma frequencies missed the measured ones by 13% in the median and were mostly too high, most of all in the magnets Fe and FeSn, at 1.7 and 2.6 times the measured."}, "notes": ["BoltzTraP2 interpolated the bands from 3141 irreducible k-points. The sums over the Fermi surface are at 300 K, without spin–orbit coupling. The plasma frequency is Drude's, unscreened. All electrons are taken to have one mean free path λ, which isn't calculated. Correlations that make electrons heavier are left out."], "values": {"plasma_frequency_eV": 3.6, "rms_fermi_velocity_1e5_m_per_s": 3.64, "resistivity_times_mean_free_path_1e-16_ohm_m2": 14.7, "lowest_plasma_frequency_eV": 3.5, "highest_plasma_frequency_eV": 3.67, "resistivity_times_mean_free_path_along_best_axis_1e-16_ohm_m2": 14.1, "resistivity_times_mean_free_path_along_worst_axis_1e-16_ohm_m2": 15.2}, "structure": {"cell": {"a": 4.588, "b": 13.866, "c": 6.57}, "sites": [["Sc", "4k", 0, 0, 0.2375], ["Sc", "8n", 0, 0.3294, 0.2475], ["Cu", "2b", 0.5, 0, 0], ["Cu", "4i", 0, 0.1679, 0], ["Cu", "4j", 0, 0.1532, 0.5], ["Al", "2c", 0.5, 0, 0.5]], "relaxed_in": "r²SCAN", "starting_structure": "a calculated one from the Alexandria database"}, "ground_state": {"method": "r²SCAN", "program": "dft", "energy_above_hull_meV_per_atom": 10, "magnetic_order": "none"}, "notes_on_the_results": {"notes": ["The plasma frequency is 3.67 eV along c, 3.62 along a and 3.50 along b, with a root mean square of 3.60. On their own k-mesh, these sums have 0.65 states per eV and atom at the Fermi level.", "The resistivity times λ is 14.1 × 10⁻¹⁶ Ω m² along a, 14.9 along c and 15.2 along b, with a harmonic mean of 14.7."]}, "run_times": {"this_property": ["r²SCAN single point with band energies, 13 runs (12 atoms, 192 k-points): from 10 s (bands at 72 k-points) to 32 s (bands at 785 k-points) on 16 vCPUs (AMD EPYC), summing to 4.7 min.", "BoltzTraP2, band interpolation and Boltzmann transport, 5 runs (12 atoms, 9 bands): from 4 s (72 irreducible k-points) to 75 s (3,141 irreducible k-points) on 4 vCPUs (AMD EPYC), summing to 97 s.", "Together these used 81 vCPU-minutes."]}}